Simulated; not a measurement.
{"formula": "Pb6Sb6S17", "space_group": "P2_12_12", "property": "Bader charges", "method": {"name": "r²SCAN, with Bader's analysis of the density", "program": "our DFT code", "known_error": "In our tests on over 100 crystals, our DFT code's and VASP's mean charges of an element differed by 0.01 e in the median, and by about 0.3 e at most, in perchlorates, where our DFT code's match a calculation with all the electrons."}, "notes": ["Sites are numbered by element in the order of the structure's list, and are given only where an element's atoms differ by 0.05 e or more.", "A Bader charge is not an oxidation state: in a salt it's usually smaller, and in an alloy it also counts how the atoms share the space.", "Our own script averages the atoms' charges, and gives any maximum of the density on a bond between two like atoms of a non-metal or metalloid to those atoms.", "The values leave out spin–orbit coupling."], "caution": "The crystal's structure or ground state is in some doubt; see the notes after the results.", "values": {"mean_charges_e": {"Pb": 1.13, "Sb": 1.23, "S": -0.83}, "charges_of_unlike_sites_e": {"S1": -0.15, "S2": -0.93, "S3": -0.52, "S4": -0.95, "S5": -0.89, "S6": -0.94, "S7": -0.93, "S8": -0.95, "S9": -0.9}, "mean_basin_volumes_Å3": {"Pb": 23.9, "Sb": 23.3, "S": 26.6}}, "structure": {"cell": {"a": 15.634, "b": 23.186, "c": 4.06}, "sites": [["Pb", "4c", 0.0763, 0.1275, -0.0108], ["Pb", "4c", 0.1939, 0.2925, -0.0041], ["Pb", "4c", 0.1969, 0.9628, 0.9911], ["Sb", "4c", 0.0435, 0.7374, 0.4382], ["Sb", "4c", 0.074, 0.4265, 0.4392], ["Sb", "4c", 0.1745, 0.5989, 0.4896], ["S", "2a", 0, 0, 0.7704], ["S", "4c", 0.0309, 0.3447, 1.0289], ["S", "4c", 0.0426, 0.93, 0.4949], ["S", "4c", 0.1015, 0.2211, 0.4962], ["S", "4c", 0.0867, 0.8064, 0.0094], ["S", "4c", 0.1264, 0.4999, 1.0274], ["S", "4c", 0.1874, 0.0523, 0.4834], ["S", "4c", 0.2168, 0.3833, 0.5068], ["S", "4c", 0.2183, 0.6625, 0.016]], "relaxed_in": "r²SCAN", "starting_structure": "a measured one from the Crystallography Open Database"}, "ground_state": {"method": "r²SCAN", "program": "our DFT code", "energy_above_hull_meV_per_atom": 10, "magnetic_order": "none"}, "notes_on_the_results": {"notes": ["The remaining notes are on the crystal's structure and ground state.", "Without spin–orbit coupling, a narrow gap in r²SCAN of a compound of Sb, Te, Hg or Tl can be too wide as well as too narrow."]}, "run_times": {"this_property": ["Our DFT code, r²SCAN single point with Bader charges (58 atoms, 28 k-points): 74 s on 16 vCPUs (AMD EPYC)."]}}